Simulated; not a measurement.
{"formula": "Sr4Au2N", "space_group": "I4/mmm", "property": "optical response and colour of a metal", "method": {"name": "r²SCAN", "program": "dft", "known_error": "In our tests on 21 metals, its reflectance near 633 nm missed the measured one by 4 percentage points in the median, but by 19 to 28 in copper, TiN and AuAl₂, and in an earlier test by 38 in VN."}, "notes": ["The spectrum is that of independent particles, without local fields or spin–orbit coupling. The free electrons' damping isn't calculated, but taken as 0.1 eV. The transitions between bands are smeared by 0.1 eV, and their lifetimes, which would smooth peaks and dips, are left out.", "A reflectance is a flat surface's at normal incidence, and the colour is that of its mirror reflection in daylight. They and ε are means over polarisations. The film is free-standing and has that mean ε, and the sunlight is AM1.5G. The sphere is far smaller than the wavelength, and a value for a range is a mean over photon energy.", "r²SCAN puts the filled d bands of Au too high, so any transitions from them begin too low, in a true metal by some tenths of an eV.", "The lowest plasmon is taken as the first energy at which ε₁ rises through zero with an ε₂ under 2, or under 5 if that zero is sharp. The strongest peak of energy loss can lie far higher."], "values": {"unscreened_plasma_energy_of_free_electrons_eV": 2.7, "least_unscreened_plasma_energy_over_polarisations_eV": 2.37, "polarisation_of_plasmon_and_onset": "across c", "lowest_plasmon_eV": 3.32, "interband_onset_eV": null, "width_of_clear_window_above_plasmon_eV": 0.0, "reflectance_percent": {"450 nm": 33, "550 nm": 35, "633 nm": 34, "650 nm": 35}, "permittivity_at_633_nm": {"ε1": -0.12, "ε2": 5.8}, "interband_ε2": {"0.5 eV": 22, "0.75 eV": 14, "1 eV": 22, "1.25 eV": 21, "1.5 eV": 8.7, "2 eV": 5.7, "3 eV": 4.1, "5 eV": 5.1}, "plasmonic_quality_−ε1/ε2_at_633_nm": 0.02, "colour_CIELAB": {"L*": 65, "a*": 0, "b*": 2, "C*": 2}, "sunlight_absorbed_by_an_opaque_piece_percent": 55, "daylight_through_a_10_nm_film_percent": 57, "width_of_hyperbolic_range_eV": 0.0, "absorption_of_a_small_sphere_in_water_um2_per_um3": {"400 to 700 nm": 34, "700 to 1350 nm": 12}, "mean_interband_ε2_from_800_to_2500_nm": 18}, "structure": {"cell": {"a": 5.101, "c": 15.848}, "sites": [["Sr", "4c", 0, 0.5, 0], ["Sr", "4e", 0, 0, 0.1659], ["Au", "4e", 0, 0, 0.3662], ["N", "2a", 0, 0, 0]], "relaxed_in": "r²SCAN", "starting_structure": "a calculated one from the Alexandria database"}, "ground_state": {"method": "r²SCAN", "program": "dft", "energy_above_hull_meV_per_atom": 72, "magnetic_order": "none"}, "notes_on_the_results": {"notes": ["The free electrons' plasma energy is 2.70 eV (2.9 across c and 2.4 along c). The plasmon is given for light polarised across c, where the crystal conducts best. That polarisation's ε₁ first rises through zero at 0.81 eV, but with an ε₂ of 13 that is too damped to count as a plasmon. The lowest zero that is sharp, or has little loss, is the plasmon at 3.32 eV. By axis, the lowest plasmons are: 3.32 eV (a zero at 0.81 eV is too damped) across c and 2.87 eV (a zero at 0.50 eV is too damped) along c.", "Up to 8 eV, the mean ε₂ of the transitions between bands has local peaks of 27 at 1.1 eV and 7.3 at 4.7 eV. For light polarised across c, the ε₂ of the transitions between bands is already over 1 at 0.3 eV, the lowest energy that is looked at, so no onset is given. It is over 1 at the plasmon, so no clear window, in which it would stay under 1, opens there.", "At 633 nm, by axis, ε is −0.74 + 6.0i across c and 1.1 + 5.3i along c. Depending on the polarisation, it reflects 37% across c and 28% along c, a contrast of 9 points.", "Between 0.5 and 5 eV, a small sphere of it in water absorbs with its most prominent peak at 3.12 eV, where its cross-section for each volume is 53 μm² per μm³ and ε is −0.95 + 3.2i for the polarisation that absorbs most. By 5 eV that cross-section has risen further, to 64. The sphere's plasmon needs ε₁ near −3.5 and a small ε₂.", "From 1.68 eV to 2.82 eV, ε₁ is negative for one polarisation and positive for another, and that is the widest of several such stretches. But to count as hyperbolic it has to be larger in size than ε₂ in both, and no such range is 0.05 eV wide. Within that stretch it comes nearest at 2.24 eV, where ε is −1.6 + 5.7i across c and 3.3 + 5.1i along c."]}, "run_times": {"this_property": ["r²SCAN single point with independent-particle optics (7 atoms, 288 k-points, 144-point k-mesh for the optics, 120 bands, k·p interpolation between the k-points): 49 s on 4 vCPUs (AMD EPYC)."]}}